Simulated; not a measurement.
{"formula": "LaScO3", "space_group": "Pnma", "property": "relaxed structure and ground state", "method": {"name": "optB88-vdW", "program": "VASP 6.6.1", "in_general": "The crystal is relaxed with density functional theory in VASP, a plane-wave PAW code, using optB88-vdW, a nonlocal van der Waals functional, with spin. DFT starts from a learned potential's guess (PET-MAD or PET-OMat) where that lies near the starting structure, and from the starting structure too where the guess goes far. A few collinear magnetic orders are tried wherever a moment survives, and the relaxation keeps the starting symmetry unless such an order lowers it. All this is at 0 K, for perfectly ordered crystals, without zero-point energy, spin–orbit coupling or a Hubbard U. VASP gives the energies, forces and stresses, and our own optimiser moves the atoms and the cell, with the stress corrected for the finite cutoff."}, "values": {"volume_Å3_per_atom": 13.39, "density_g_per_cm3": 5.75, "formation_energy_eV_per_atom": -3.847, "band_gap_eV": 3.92, "least_direct_gap_eV": 3.92, "magnetic_order": "none"}, "structure": {"cell": {"a": 5.812, "b": 8.104, "c": 5.686}, "sites": [["La", "4c", 0.0454, 0.25, 0.4894], ["Sc", "4a", 0, 0, 0], ["O", "4c", 0.4673, 0.25, 0.5983], ["O", "8d", 0.203, 0.552, 0.7029]], "relaxed_in": "optB88-vdW", "starting_structure": "a measured one from the Crystallography Open Database", "before_relaxation": {"space_group": "Pnma", "cell": {"a": 5.791, "b": 8.095, "c": 5.68}, "sites": [["La", "4c", 0.0428, 0.25, 0.49], ["Sc", "4a", 0, 0, 0], ["O", "4c", 0.4723, 0.25, 0.5968], ["O", "8d", 0.2042, 0.5521, 0.7073]]}}, "measured": ["Measured at an unlisted temperature: a = 5.791 Å, b = 8.095 Å and c = 5.680 Å (Liferovich and Mitchell, Journal of Solid State Chemistry 177, 2188, 2004; COD 1532823). The relaxed volume is 0.6% larger. In the measured cell, the relaxed fractional coordinates put every atom within 0.03 Å of its measured place."], "notes_on_the_results": {"notes": ["Relaxed LaScO₃: space group Pnma, 20 atoms in the primitive cell, 13.39 Å³ per atom, 5.75 g/cm³", "Neighbours: La has 8 O at 2.39 to 2.88 Å [2 more O at 3.37 to 3.42 Å]. Sc has 6 O (2 at 2.10, 2 at 2.11 and 2 at 2.12 Å) [ScO₆ octahedron]. O1 has 2 Sc at 2.11 Å (147° apart) and 2 La at 2.39 and 2.53 Å. O2 has 2 Sc at 2.10 and 2.12 Å (149° apart) and 3 La (1 at 2.42, 1 at 2.71 and 1 at 2.88 Å). The shortest La–Sc distance is 3.33 Å and La–La 3.98 Å.", "Formation energy: −3.847 eV per atom, from double hcp La (space group P6_3/mmc), hcp Sc (space group P6_3/mmc) and O₂ molecules.", "Magnetism: no moments survive from a start with parallel spins.", "Band gap (optB88-vdW): 3.92 eV, direct, at Γ."]}, "run_times": {"this_calculation": ["VASP, optB88-vdW single point, 2 runs (20 atoms): 1.9 min (24 k-points, spin-polarised, light settings) and 3.0 min (72 k-points) on 32 vCPUs (Intel Xeon).", "The learned potential PET-OMat, finite-difference Hessian to precondition DFT's relaxation (20 atoms): 13 s on 4 vCPUs (AMD EPYC).", "VASP, optB88-vdW relaxation (20 atoms, 24 k-points, 3 steps): 3.5 min on 32 vCPUs (Intel Xeon).", "VASP, optB88-vdW single point with band energies (20 atoms, 36 k-points, bands at 106 k-points): 11 min on 32 vCPUs (Intel Xeon).", "Together these used 10 vCPU-hours."]}}